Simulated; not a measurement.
{"formula": "Li3UO4", "space_group": "I4/mmm", "property": "altermagnetism and spin splitting", "method": {"name": "r²SCAN+U (U = 1 eV on uranium)", "program": "dft", "known_error": "Its classing of a given order agreed with a second analysis for all 137 antiferromagnets in our tests, so it is as sure as the calculated order and structure."}, "notes": ["These values belong to the calculated collinear order, which may well not be the real one, and another order would have others.", "The values leave out spin–orbit coupling.", "The remaining notes are on the crystal's structure and ground state.", "The moments on uranium are the spins alone, without the orbital moment, which opposes the spin and is usually as large or larger. The real moments on uranium, and their order, may be quite different, or they may vanish.", "In our tests on UO₂, CeO₂ and CeF₃, the gap in r²SCAN+U was about 1 to 3 eV too narrow (against the measured gaps in Chen and Kaltsoyannis, J. Phys. Chem. C 126, 11426, 2022; Lukens et al., Chemical Science, 2023; and Itoh et al., Journal of Luminescence, 2009).", "With spin–orbit coupling a gap in r²SCAN+U is usually too narrow, so it needn't be nearer the real one than the gap without.", "r²SCAN+U can choose the wrong magnetic order, or give one to a crystal that really has none."], "structure": {"cell": {"a": 4.473, "c": 8.368}, "sites": [["Li", "2a", 0, 0, 0], ["Li", "4d", 0, 0.5, 0.25], ["U", "2b", 0, 0, 0.5], ["O", "4c", 0, 0.5, 0], ["O", "4e", 0, 0, 0.2601]], "relaxed_in": "r²SCAN+U (U = 1 eV on uranium)", "starting_structure": "a calculated one from the Materials Project"}, "values": {"is_altermagnet": false, "largest_spin_moment_within_a_sphere_μB": 0.84}, "ground_state": {"method": "r²SCAN+U", "program": "dft", "energy_above_hull_meV_per_atom": 0, "magnetic_order": "antiferromagnetic"}, "notes_on_the_results": {"notes": ["In the calculated order, spins are opposed in all of the U–U pairs at 4.47 Å and in half at 5.24 Å. The real crystal's pattern can be another.", "It isn't an altermagnet, since a translation takes one spin's atoms to the other's, which makes the two spins' bands the same at every k-point. None of the orders that were searched is one."]}}